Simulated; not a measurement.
{"formula": "Th6Mg23", "space_group": "Fm-3m", "property": "electric field gradients and quadrupole couplings", "method": {"name": "r²SCAN", "program": "dft", "known_error": "In our tests on 74 crystals, 83 quadrupole couplings of various elements lay typically 10% from the measured ones, and within 25% four times in five, though small ones can be far off."}, "notes": ["The gradients are for atoms at rest. Vzz is the tensor's principal value of largest size. A coupling is the size of eQVzz/h, for the isotope's tabulated quadrupole moment Q (Stone, IAEA, INDC(NDS)-0833, 2021). A site's number counts its element's sites in the structure's order.", "Spin–orbit coupling is left out, which can move the gradients at and beside Th. In our tests it moved some heavy elements' by next to nothing, and Bi's in Bi₂Se₃ by over half.", "We haven't compared a gradient at Th with measurement, so the known error doesn't cover it."], "caution": "Some of these results are doubtful; see the notes after them.", "values": {"sites": {"Th": {"Vzz_1e21_V_per_m2": 19.4, "asymmetry": 0.0, "isotope": "229Th", "quadrupole_coupling_size_MHz": 1460, "highest_NQR_line_MHz": 438}, "Mg1": {"Vzz_1e21_V_per_m2": 0.0}, "Mg2": {"Vzz_1e21_V_per_m2": -0.91, "asymmetry": 0.23, "Vzz_axis": "along ⟨110⟩", "isotope": "25Mg", "quadrupole_coupling_size_MHz": 4.36, "highest_NQR_line_MHz": 1.29}, "Mg3": {"Vzz_1e21_V_per_m2": -0.23, "asymmetry": 0.0, "Vzz_axis": "along ⟨111⟩ (towards a neighbouring Mg)", "isotope": "25Mg", "quadrupole_coupling_size_MHz": 1.13, "highest_NQR_line_MHz": 0.338}, "Mg4": {"Vzz_1e21_V_per_m2": -0.24, "asymmetry": 0.0, "Vzz_axis": "along ⟨111⟩", "isotope": "25Mg", "quadrupole_coupling_size_MHz": 1.15, "highest_NQR_line_MHz": 0.346}}}, "structure": {"cell": {"a": 14.291}, "sites": [["Th", "24e", 0.3142, 0, 0], ["Mg", "4a", 0, 0, 0], ["Mg", "24d", 0, 0.25, 0.25], ["Mg", "32f", 0.1199, 0.1199, 0.1199], ["Mg", "32f", 0.3292, 0.3292, 0.3292]], "relaxed_in": "r²SCAN", "starting_structure": "a calculated one from the Materials Project"}, "ground_state": {"method": "r²SCAN", "program": "dft", "energy_above_hull_meV_per_atom": 0, "magnetic_order": "none"}, "notes_on_the_results": {"notes": ["At Mg3, a coarser mesh of k-points changes the gradient by 7%.", "At Mg4, a coarser mesh of k-points changes the gradient by 10%.", "At Th, a coarser mesh of k-points may change the gradient by up to a quarter, or by 0.04 × 10²¹ V/m² where it is small."]}, "run_times": {"this_property": ["r²SCAN single point with electric field gradients (29 atoms, 5×5×5 k-mesh): 12 s on 16 vCPUs (AMD EPYC).", "r²SCAN single point with electric field gradients (29 atoms, 4×4×4 k-mesh): 24 s on 4 vCPUs (AMD EPYC).", "Together these used 4.8 vCPU-minutes."]}}